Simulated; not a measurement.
{"formula": "K2Ce2InS6", "space_group": "C2/m", "property": "band gap", "method": {"name": "HSE06, without phonons or spin–orbit coupling", "program": "The DFT code, with its own PAW data", "known_error": "We have no test on such magnets, and in our tests on 44 magnetic insulators of 3d metals HSE06 missed the measured gap by 0.7 eV on average."}, "notes": ["HSE06 with spin–orbit coupling isn't set up here for magnets.", "Spin–orbit coupling, which is left out, splits a partly filled f shell, and may change this gap markedly.", "The remaining notes are on the crystal's structure and ground state.", "r²SCAN leaves the 4f electron of trivalent Ce at the Fermi level, which can make an insulator a metal. A partly filled 4f shell has several states in r²SCAN, and a calculation can end in one that is up to 0.1 eV per atom above the lowest.", "r²SCAN+rVV10 can give a metal moments that are too large, or that the real one lacks, and can choose the wrong order."], "caution": "The crystal's structure or ground state is in some doubt; see the notes after the results.", "values": {"band_gap_eV": 1.48, "gap_type": null, "least_direct_gap_eV": null, "band_gap_with_spin_orbit_eV": null, "sizes_of_the_largest_moments_within_atomic_spheres_μB": {"Ce": 0.99}}, "structure": {"cell": {"a": 6.96, "b": 12.03, "c": 7.768, "beta": 107.14}, "sites": [["K", "4g", 0, 0.1671, 0], ["Ce", "4h", 0, 0.3334, 0.5], ["In", "2c", 0, 0, 0.5], ["S", "4i", 0.248, 0, 0.3027], ["S", "8j", 0.2287, 0.1635, 0.701]], "relaxed_in": "r²SCAN+rVV10", "starting_structure": "a calculated one from the Alexandria database"}, "ground_state": {"method": "r²SCAN+rVV10", "program": "dft", "energy_above_hull_meV_per_atom": 72, "band_gap_eV": 0.0, "magnetic_order": "ferromagnetic", "kind_of_order_is_decided_in_this_method": false}, "notes_on_the_results": {"notes": ["By itself the majority spin has a gap of 1.48 eV, and the minority spin one of 2.42.", "The band edges were sought over the whole zone, but the least direct gap wasn't.", "HSE06's state is the lowest that the DFT code found in a search among other orbitals, spin states and valences, in the ground state's cell and magnetic order.", "It lies 16 meV per atom below the state that HSE06 reaches without a search, which has a gap of 0.26 eV.", "Atoms of Ce whose moments are alike in size in r²SCAN+rVV10, at about 0.56 μB, have from 0.00 to 0.99 μB in it.", "Its electrons have less symmetry than the structure, which wasn't relaxed in that state.", "A distortion would probably widen the gap.", "The search can miss a lower state, and doesn't try orders of the charges or orbitals that need a larger cell.", "The gap is from a k-mesh of 48 points, and changes by under 1% on one of 144.", "The structure was relaxed as a metal's, since r²SCAN+rVV10 leaves it no gap.", "The remaining notes are on the crystal's structure and ground state.", "The magnetic order is undecided, since the lowest states are too close to rank with confidence.", "The ground state's Fermi level lies less than 0.1 eV above a gap of about 1.3 eV, with 1 electron between them for every 11 atoms, and less than 0.1 eV below a gap of about 0.6 eV, with 1 hole between them for every 11 atoms."]}, "run_times": {"this_property": ["HSE06 single point (11 atoms, 48 k-points, spin-polarised): 82 s on 16 vCPUs (Intel Xeon).", "HSE06 search for a lower state of the electrons (11 atoms, 48 k-points, spin-polarised): 9.9 min on 16 vCPUs (Intel Xeon).", "HSE06 single point with a search for the band edges (11 atoms, 48 k-points, spin-polarised): 41 s on 16 vCPUs (Intel Xeon).", "HSE06 single point with a search for the band edges, on a denser k-mesh (11 atoms, 144 k-points, spin-polarised): 2.1 min on 16 vCPUs (Intel Xeon).", "HSE06 single point, repeated for the band edges of the state without a search (11 atoms, 48 k-points, spin-polarised): 91 s on 16 vCPUs (Intel Xeon).", "HSE06 single point for the band edges of the state without a search (11 atoms, 48 k-points, spin-polarised): 40 s on 16 vCPUs (Intel Xeon).", "Together these used 4.3 vCPU-hours."]}}